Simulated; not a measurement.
{"formula": "YbLu2Po4", "space_group": "P2/m", "property": "orbital make-up of the electronic states", "method": {"name": "r²SCAN+rVV10, with Löwdin's projections of the states", "program": "our DFT code", "known_error": "In our tests on 61 crystals, our DFT code and VASP agreed within 0.05 eV on a centre and 1 point on a share nine times in ten, but another choice of orbitals often changes a share by 10 to 60% of itself, and typically moves a centre by 0.1 eV, or by 0.3 for an early metal's d and 0.7 for a metal's p."}, "notes": ["Our DFT code projects the states on free atoms' orbitals, made orthogonal by Löwdin's method, and our own script averages over energy, so counts and shares are approximate.", "A shell's centre is the mean energy of the middle 80% of its filled states, over all its element's atoms, and its marks are the means around their 10% and 90% points. Its count includes its share of the bonds, so a formally empty shell has one too.", "Energies are from the Fermi level, and states are counted down to −12 eV, or −17 for Yb 5d, Lu 5d and Po 6p. A shell may have gaps between its marks, so its centre is a mean and needn't be a level. Weight in a distant band can pull a mark far out, and the centre too.", "Densities of states are of both spins, and are converged to about 5%, except beside narrow peaks and in dips. Those at the Fermi level are averaged over about 0.1 eV, so beside a steep edge they take in its tail.", "Most metals' empty p shells aren't projected on, so their neighbours' counts and shares take in part of that weight.", "The d shells of Yb and Lu are wide enough to take in part of the neighbours' states, so their weight in the filled states and at the Fermi level can be too high.", "r²SCAN puts Lu's filled 4f levels too high, so their centre is too shallow.", "The remaining notes are on the crystal's structure and ground state.", "Nearly all the compounds of Po from which the hull is built are copies of like elements' compounds, so a missing competing phase is likelier than usual.", "r²SCAN binds trivalent Yb too weakly, by about 0.6 eV for each Yb atom beyond its usual error, and divalent YbCl₂ by 0.4, in our tests against measurement. It also puts Yb's filled 4f levels too high, which narrows the gap of a compound of divalent Yb or closes it."], "caution": "Some of these results are doubtful; see the notes after them.", "values": {"filled_shells": {"Yb 5d": {"electrons_per_atom": 1.7, "centre_eV": -5.05, "lower_mark_eV": -13.6, "upper_mark_eV": -2.0}, "Yb 4f": {"electrons_per_atom": 13.9, "centre_eV": -0.15, "lower_mark_eV": -0.2, "upper_mark_eV": -0.1}, "Lu 5d": {"electrons_per_atom": 1.9, "centre_eV": -3.53, "lower_mark_eV": -10.9, "upper_mark_eV": -1.7}, "Lu 4f": {"electrons_per_atom": 14.0, "centre_eV": -6.19, "lower_mark_eV": -6.4, "upper_mark_eV": -6.0}, "Po 6p": {"electrons_per_atom": 4.5, "centre_eV": -3.05, "lower_mark_eV": -4.6, "upper_mark_eV": -1.7}}, "states_at_the_fermi_level_per_eV_per_atom": 0.18, "mean_states_per_eV_per_atom_in_ranges_from_the_fermi_level": {"−1.5 to 0 eV": 1.45, "−0.3 to 0 eV": 6.66, "0 to 0.3 eV": 0.065, "0 to 1.5 eV": 0.33}, "shares_at_the_fermi_level_percent": {"Yb 4f": 97, "Po 6p": 2, "Lu 5d": 1}, "states_at_the_fermi_level_per_eV_per_atom_of_its_element": {"Yb 5d": 0.004, "Yb 4f": 1.19, "Lu 5d": 0.007, "Lu 4f": 0.0, "Po 6p": 0.005}}, "structure": {"cell": {"a": 7.539, "b": 4.389, "c": 7.687, "beta": 108.15}, "sites": [["Yb", "1a", 0, 0, 0], ["Lu", "1f", 0, 0.5, 0.5], ["Lu", "1g", 0.5, 0, 0.5], ["Po", "2m", 0.2523, 0, 0.745], ["Po", "2n", 0.2628, 0.5, 0.2499]], "relaxed_in": "r²SCAN+rVV10", "starting_structure": "a guess, made by putting other elements into another crystal's structure, with its cell estimated from like compounds, by learned potentials and a fit to DFT's volumes"}, "ground_state": {"method": "r²SCAN+rVV10", "program": "our DFT code", "energy_above_hull_meV_per_atom": 9, "magnetic_order": "none"}, "notes_on_the_results": {"notes": ["Averaged over about 0.1 eV, the curve that gives the ranges' means has 1.842 at its own Fermi level, so the figures at the Fermi level depend much on how the states are smeared and sampled.", "Within 1.5 eV of the Fermi level the density of states, per eV and atom and averaged over about 0.1 eV, is highest (10.09) at −0.15 eV. It stays above half of that from −0.23 to −0.08 eV. Unaveraged, it is under 0.002, as in a gap or a very light band, from about −0.79 to −0.24 eV.", "These states are calculated without spin–orbit coupling, which would split Lu 4f, Po 6p and Yb 4f.", "The remaining notes are on the crystal's structure and ground state.", "The ground state's bands, in r²SCAN+rVV10, touch or overlap only slightly, and that functional can close a real gap.", "Spin–orbit coupling takes the ground state's density of states at the Fermi level from 0.18 to 1.37 per eV per atom. So large a change may come from a sharp peak, and is then unreliable."]}, "run_times": {"this_property": ["Our DFT code, r²SCAN+rVV10 single point with density of states (7 atoms, 200 k-points, 1,215-point k-mesh for the density of states): 75 s on 16 vCPUs (Intel Xeon)."]}}